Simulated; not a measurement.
{"formula": "Zn2GaCr3Se8", "space_group": "R-3m", "property": "phonon spectrum", "method": {"name": "harmonic phonons by finite displacements in r²SCAN", "program": "The DFT code for the forces and phonopy 4.13 for the interpolation, with our own scripts for the force constants and sums", "known_error": "In our tests of r²SCAN on magnetic insulators, mostly with a U, the highest optical frequency at Γ, without any longitudinal shift, was typically 1% from the measured one and at worst 35% (17 crystals), and the entropy, which lacks the spins' part, up to 22% too low (4)."}, "notes": ["The force constants are from frozen waves at 4 distinct wavevectors, on a superlattice that is at least 14 Å across.", "The LO–TO splitting is from Born charges and ε∞ found by perturbation theory with PBEsol+U, on the crystal as relaxed in PBEsol+U, with a U of 2.8 eV on Cr, so the longitudinal modes and the highest frequency are less sure than the rest.", "The optical frequencies at Γ are without the shift of the longitudinal modes.", "The sums over the modes are given whether or not the crystal survives to each temperature, and leave out anharmonicity, thermal expansion and the spins' part.", "An instability between the calculated wavevectors could be missed, as could a weak one to a uniform strain.", "The Debye temperature is that of a Debye spectrum with the same mean frequency, and can lie far from the usual one, which rests on the sound waves.", "The dispersion's lines are in the reciprocal axes of the conventional cell, and run from Γ up to the wave that doubles the primitive cell. A point with * is interpolated, which is least sure for the lowest branches, and can make a real mode imaginary. At ζ = 0 the longitudinal modes have their shift for that direction.", "Wavevectors q are in the reciprocal axes of the conventional cell.", "The remaining notes are on the crystal's structure and ground state.", "r²SCAN can choose the wrong magnetic order, or give one to a crystal that really has none."], "caution": "The crystal's structure or ground state is in some doubt; see the notes after the results.", "values": {"has_imaginary_modes": false, "highest_frequency_cm-1": 294, "optical_frequencies_at_gamma_cm-1": [78, 78, 84, 96, 96, 97, 105, 105, 106, 132, 132, 134, 134, 146, 148, 148, 175, 176, 176, 181, 181, 189, 196, 199, 199, 215, 215, 215, 222, 230, 235, 235, 243, 264, 264, 285, 286, 286, 293], "highest_longitudinal_frequency_at_gamma_cm-1": 294, "frequencies_at_zone_boundary_cm-1": {"q = (0, 0, 3/2)": [51, 51, 64, 64, 89, 98, 98, 101, 106, 125, 128, 129, 129, 136, 136, 147, 147, 151, 151, 155, 168, 168, 176, 176, 176, 194, 194, 194, 215, 215, 226, 233, 233, 237, 237, 243, 261, 261, 271, 272, 272, 293], "q = (1/2, 0, 1/2)": [52, 52, 72, 74, 78, 90, 94, 97, 108, 119, 122, 128, 130, 134, 138, 142, 146, 148, 151, 152, 170, 171, 174, 177, 192, 198, 198, 205, 205, 205, 207, 232, 233, 237, 247, 253, 254, 260, 270, 274, 289, 290], "q = (0, 1/2, 1)": [67, 68, 73, 77, 91, 102, 103, 103, 107, 118, 119, 123, 125, 126, 142, 144, 145, 146, 150, 152, 168, 172, 177, 179, 186, 194, 197, 202, 207, 208, 210, 233, 234, 237, 247, 251, 261, 263, 265, 271, 276, 278]}, "dispersion_cm-1": {"(ζ, 0, 0)": {"ζ = 0": [0, 0, 0, 78, 81, 84, 96, 97, 97, 105, 105, 106, 132, 132, 134, 135, 146, 148, 148, 175, 176, 176, 181, 182, 189, 196, 199, 204, 215, 215, 215, 222, 230, 235, 235, 243, 264, 275, 285, 286, 287, 293], "ζ = 3/4*": [47, 61, 69, 82, 87, 89, 96, 104, 104, 106, 112, 125, 130, 142, 142, 146, 147, 152, 153, 155, 163, 168, 175, 177, 186, 191, 199, 200, 210, 212, 222, 230, 233, 236, 240, 244, 258, 269, 270, 272, 282, 286], "ζ = 3/2": [67, 68, 73, 77, 91, 102, 103, 103, 107, 118, 119, 123, 125, 126, 142, 144, 145, 146, 150, 152, 168, 172, 177, 179, 186, 194, 197, 202, 207, 208, 210, 233, 234, 237, 247, 251, 261, 263, 265, 271, 276, 278]}, "(ζ, ζ, 0)": {"ζ = 0": [0, 0, 0, 78, 81, 84, 96, 97, 97, 105, 105, 106, 132, 132, 134, 135, 146, 148, 148, 175, 176, 176, 181, 182, 189, 196, 199, 204, 215, 215, 215, 222, 230, 235, 235, 243, 264, 275, 285, 286, 287, 293], "ζ = 1/3*": [59, 72, 78, 78, 90, 92, 97, 99, 102, 105, 125, 127, 134, 136, 137, 140, 146, 150, 152, 154, 158, 169, 177, 181, 193, 194, 200, 201, 205, 206, 207, 232, 235, 236, 249, 250, 259, 262, 270, 276, 277, 281], "ζ = 1/2": [67, 68, 73, 77, 91, 102, 103, 103, 107, 118, 119, 123, 125, 126, 142, 144, 145, 146, 150, 152, 168, 172, 177, 179, 186, 194, 197, 202, 207, 208, 210, 233, 234, 237, 247, 251, 261, 263, 265, 271, 276, 278]}, "(0, 0, ζ)": {"ζ = 0": [0, 0, 0, 78, 78, 84, 96, 96, 97, 105, 105, 106, 132, 132, 134, 134, 146, 148, 148, 175, 176, 176, 181, 181, 189, 199, 199, 212, 215, 215, 215, 230, 230, 235, 235, 243, 264, 264, 286, 286, 287, 294], "ζ = 3/4*": [31, 31, 68, 74, 74, 92, 93, 98, 98, 107, 113, 113, 136, 136, 141, 141, 149, 149, 151, 164, 172, 172, 179, 179, 183, 197, 197, 197, 215, 215, 223, 234, 234, 234, 237, 240, 263, 263, 279, 279, 281, 292], "ζ = 3/2": [51, 51, 64, 64, 89, 98, 98, 101, 106, 125, 128, 129, 129, 136, 136, 147, 147, 151, 151, 155, 168, 168, 176, 176, 176, 194, 194, 194, 215, 215, 226, 233, 233, 237, 237, 243, 261, 261, 271, 272, 272, 293]}}, "density_of_states": {"bin_width_cm-1": 20, "percent_of_modes": [0, 1, 2, 6, 9, 8, 8, 13, 9, 8, 9, 8, 6, 9, 3]}, "mean_frequency_cm-1": 171, "mean_frequency_by_element_cm-1": {"Zn": 141, "Ga": 141, "Cr": 227, "Se": 161}, "debye_temperature_of_the_mean_frequency_K": 328, "widest_gap_cm-1": 0, "zero_point_energy_meV_per_atom": 31.8, "vibrational_free_energy_meV_per_atom": {"50 K": 31, "100 K": 28, "200 K": 10, "298 K": -19, "600 K": -151, "1000 K": -386}, "vibrational_entropy_J_per_K_mol_atoms": {"50 K": 3.0, "100 K": 10.6, "200 K": 23.8, "298 K": 32.8, "600 K": 49.7, "1000 K": 62.3}, "isochoric_heat_capacity_J_per_K_mol_atoms": {"50 K": 6.6, "100 K": 15.5, "200 K": 21.7, "298 K": 23.4, "600 K": 24.5, "1000 K": 24.8}, "isochoric_specific_heat_at_298_K_J_per_g_K": 0.332, "mean_on_site_force_constant_N_per_m": {"Zn": 88, "Ga": 96, "Cr": 172, "Se": 135}, "rms_displacement_along_one_axis_at_298_K_Å": {"Zn": 0.098, "Ga": 0.103, "Cr": 0.08, "Se": 0.083}, "rms_displacement_along_one_axis_at_0_K_Å": {"Zn": 0.046, "Ga": 0.046, "Cr": 0.042, "Se": 0.04}, "rms_displacement_by_axis_at_298_K_Å": {"Zn": {"c": 0.1, "perpendicular to c": 0.097}, "Ga": {"c": 0.089, "perpendicular to c": 0.109}, "Cr": {"c": 0.08, "perpendicular to c": 0.08}, "Se": {"c": 0.083, "perpendicular to c": 0.083}}}, "structure": {"cell": {"a": 7.477, "c": 18.322}, "sites": [["Zn", "6c", 0, 0, 0.376], ["Ga", "3a", 0, 0, 0], ["Cr", "9d", 0.5, 0, 0.5], ["Se", "6c", 0, 0, 0.2411], ["Se", "18h", 0.1551, 0.8449, 0.0879]], "relaxed_in": "r²SCAN", "starting_structure": "a calculated one from the Materials Project"}, "ground_state": {"method": "r²SCAN", "program": "dft", "energy_above_hull_meV_per_atom": 34, "magnetic_order": "antiferromagnetic"}, "notes_on_the_results": {"notes": ["The zone's boundary is listed only where a wave doubles the cell. The softest mode there has 68% of its kinetic energy on Se and 23% on Cr, and moves the atoms mostly perpendicular to c.", "The spectrum has no gap wider than 6 cm⁻¹.", "The forces are those of its calculated antiferromagnetic order at 0 K.", "The remaining notes are on the crystal's structure and ground state.", "Without a U, the gap in r²SCAN of a compound with moments on an open d shell can be several times too narrow."]}, "run_times": {"this_property": ["r²SCAN single point, 48 runs (spin-polarised): from 28 s (28 atoms, 108 k-points) to 4.6 min (56 atoms, 54 k-points) on 16 vCPUs, summing to 1.9 h.", "PBEsol+U single point, 6 runs (28 atoms, 25 k-points, spin-polarised): 20 to 45 s each on 4 vCPUs (AMD EPYC), summing to 2.9 min.", "PBEsol+U single point, 2 runs (28 atoms, spin-polarised): 15 s (64 k-points) and 18 s (128 k-points) on 16 vCPUs (AMD EPYC).", "PBEsol+U search for the lowest filling of the orbitals (28 atoms, 4 k-points, spin-polarised, light settings): 10 s on 4 vCPUs (AMD EPYC).", "PBEsol+U relaxation (28 atoms, 32 k-points, spin-polarised, 5 steps): 14 s on 16 vCPUs (AMD EPYC).", "PBEsol+U single point with band energies, 2 runs (28 atoms, 64 k-points, spin-polarised): 17 s (bands at 3 k-points) and 31 s (bands at 39 k-points) on 16 vCPUs (AMD EPYC).", "PBEsol+U DFPT permittivity and Born charges with their ground state (28 atoms, 64 k-points, further k-points of its own for the field's response, spin-polarised): 9.1 min on 16 vCPUs (AMD EPYC).", "phonopy, phonon spectrum and thermal properties from given force constants (14 atoms): 7 s on 4 vCPUs (AMD EPYC).", "phonopy, phonon density of states from given force constants (14 atoms): 4 s on 4 vCPUs (AMD EPYC).", "phonopy, phonon dispersion from given force constants (14 atoms): 2 s on 4 vCPUs (AMD EPYC).", "Together these used 33 vCPU-hours."]}}